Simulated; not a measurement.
{"formula": "CsLiCaCl4", "space_group": "P2_1/m", "property": "spin–orbit splittings at the band edges", "method": {"name": "r²SCAN with spin–orbit coupling", "program": "dft", "known_error": "In our tests on 11 semiconductors with no atom heavier than tellurium, r²SCAN's split-off energies were typically 5% under the measured ones (in Carrier and Wei, arXiv:cond-mat/0403409), while its gaps are usually too narrow, and its spin splittings have had only one test against measurement (Sakano et al., arXiv:1205.3005)."}, "notes": ["The bands, and so the gap, were made self-consistent with spin–orbit coupling, with no atom moved.", "The crystal has an inversion, which with time reversal keeps every level twofold, so no band's spins are split.", "The remaining notes are on the crystal's structure and ground state.", "The gap of a halide in r²SCAN+rVV10 is typically 25 to 35% too narrow, by our tests."], "structure": {"cell": {"a": 6.427, "b": 6.855, "c": 9.127, "beta": 108.74}, "sites": [["Cs", "2e", 0.2003, 0.25, 0.4423], ["Li", "2e", 0.1105, 0.25, 0.8241], ["Ca", "2e", 0.6704, 0.25, 0.9522], ["Cl", "2e", 0.1118, 0.25, 0.0707], ["Cl", "2e", 0.7559, 0.25, 0.6661], ["Cl", "4f", 0.3329, -0.0049, 0.8001]], "relaxed_in": "r²SCAN+rVV10", "starting_structure": "a calculated one from the Alexandria database"}, "values": {"r²SCAN_gap_without_the_coupling_eV": 5.87, "r²SCAN_gap_with_the_coupling_eV": 5.86, "valence_top_at": "Γ", "conduction_bottom_at": "Γ", "valence_spin_splitting_meV": 0, "valence_spin_splitting_coefficient_α_eV_Å": 0, "conduction_spin_splitting_meV": 0, "conduction_spin_splitting_coefficient_α_eV_Å": 0}, "ground_state": {"method": "r²SCAN+rVV10", "program": "dft", "energy_above_hull_meV_per_atom": 60, "magnetic_order": "none"}, "notes_on_the_results": {"notes": ["Without the coupling, neither edge is a threefold level that lies clear of the other bands, so no split-off energy is given."]}, "run_times": {"this_property": ["r²SCAN single point, 2 runs (14 atoms): 17 s (24 k-points) and 21 s (96 k-points) on 4 vCPUs (Intel Xeon).", "r²SCAN single point with band energies (14 atoms, 24 k-points, bands at 84 k-points): 21 s on 16 vCPUs (Intel Xeon).", "r²SCAN single point with band energies (14 atoms, 24 k-points, bands at 22 k-points): 18 s on 4 vCPUs (Intel Xeon).", "r²SCAN+SOC single point with band energies (14 atoms, 24 k-points, with a search for the band edges over many further k-points): 21 s on 16 vCPUs (Intel Xeon).", "Together these used 15 vCPU-minutes."]}}